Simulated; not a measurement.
{"formula": "Nb3TeI7", "space_group": "P6_3mc", "property": "spin–orbit splittings at the band edges", "method": {"name": "r²SCAN with spin–orbit coupling", "program": "dft", "known_error": "In our tests on 11 semiconductors with no atom heavier than tellurium, r²SCAN's split-off energies were typically 5% under the measured ones (in Carrier and Wei, arXiv:cond-mat/0403409), while its gaps are usually too narrow, and its spin splittings have had only one test against measurement (Sakano et al., arXiv:1205.3005)."}, "notes": ["The bands, and so the gap, were made self-consistent with spin–orbit coupling, with no atom moved."], "caution": "The crystal's structure or ground state is in some doubt; see the notes after the results.", "values": {"r²SCAN_gap_without_the_coupling_eV": 0.69, "r²SCAN_gap_with_the_coupling_eV": 0.61, "valence_top_at": "Γ", "conduction_bottom_at": "Γ", "valence_spin_splitting_meV": 0, "valence_spin_splitting_coefficient_α_eV_Å": "under 0.05", "conduction_spin_splitting_meV": 0, "conduction_spin_splitting_coefficient_α_eV_Å": "under 0.05"}, "structure": {"cell": {"a": 7.664, "c": 13.939}, "sites": [["Nb", "6c", 0.132, 0.868, 0], ["Te", "2a", 0, 0, 0.1482], ["I", "2b", "1/3", "2/3", 0.8937], ["I", "6c", 0.1691, 0.8309, 0.3685], ["I", "6c", 0.4985, 0.5015, 0.6114]], "relaxed_in": "r²SCAN+rVV10", "starting_structure": "a calculated one from the Materials Project"}, "ground_state": {"method": "r²SCAN+rVV10", "program": "dft", "energy_above_hull_meV_per_atom": 0, "magnetic_order": "none"}, "notes_on_the_results": {"notes": ["Without the coupling, neither edge is a threefold level that lies clear of the other bands, so no split-off energy is given.", "Spins at the valence edge: the band's two branches lie within 1 meV of each other. Near Γ they have no splitting that is linear in k, or one with a coefficient under 0.05 eV Å.", "Spins at the conduction edge: the band's two branches lie within 1 meV of each other. Near Γ they have no splitting that is linear in k, or one with a coefficient under 0.05 eV Å. The fit gives about 0.036, which is too small to be resolved here.", "The remaining notes are on the crystal's structure and ground state.", "The ground state's band edges weren't searched for again with spin–orbit coupling, so its gap with that may be too wide.", "At its size, the gap in r²SCAN+rVV10 is typically 20 to 40% too narrow, by our tests, and can be under half the real one."]}, "run_times": {"this_property": ["r²SCAN single point, 2 runs (22 atoms): 30 s (18 k-points) and 53 s (75 k-points) on 4 vCPUs (Intel Xeon).", "r²SCAN single point with band energies, 2 runs (22 atoms, 48 k-points): 20 s (bands at 13 k-points) and 25 s (bands at 39 k-points) on 16 vCPUs (AMD EPYC).", "r²SCAN+SOC single point with band energies (22 atoms, 32 k-points, with a search for the band edges over many further k-points): 2.2 min on 16 vCPUs (AMD EPYC).", "Together these used 53 vCPU-minutes."]}}